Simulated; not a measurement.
{"material": "Pm-3m FeNi₃(100) on Pm-3m MgPd(100)", "family": "joints between two conductors", "design": {"substrate": "MgPd", "film": "FeNi3", "fit": 1}, "method": "One abrupt interface between two stoichiometric slabs in vacuum, at 0 K, with the film strained to the substrate. Indices are on the axes of each space group's standard setting. Each crystal was relaxed beforehand in r²SCAN+rVV10 in VASP. The learned potential PET-MAD ranked its faces and endings, and with D3 chose the arrangement, and but for magnetic metals and some other magnets set the film's thinning and inner displacements and each slab's far face, which DFT holds as they are. r²SCAN+rVV10 in our DFT code (PAW, 480 eV, dipole correction) relaxed up to 6 Å on each side of the interface, and the same atoms of each slab alone, for up to three pairs of endings. The values are those of the pair with the highest work of separation less the cost of its two cuts, which is the potential's less what the bare slabs gain in DFT.", "check_against_measurements": {"summary": "The works were compared with published values for 30 pairs. The 6 pairs of solid elements, whose values rest on estimated surface energies, were 0.27 J/m² off (root mean square), but the 24 of a metal on a carbide, nitride or boride, mostly measured as liquid drops and then raised by 28% (the median by which the solid metals' calculated surface energies exceed their liquids' measured surface tensions), were 1.3 J/m² too high on average, and their differences hardly beat predicting none (1.15 against 1.26 J/m²). The work functions of 41 faces, nearly all of elements, were 0.31 eV off, and 0.11 eV too low on average. Works between other compounds, and the distance, are unchecked. About a fifth of the library was added after this comparison: most of its magnets, ordered alloys and semimetals, every crystal of over 24 atoms, and those with Pr, Nd or a noble gas.", "properties": {"work of separation": {"bar": "missed, with an error in a change of 1.18 J/m², against a bar of 0.45 and 1.44 for predicting no change", "least_change_taken_as_resolved": "1.45 J/m²"}, "contact potential": {"bar": "missed, with an error in a change of 0.41 eV, against a bar of 0.30 and 0.82 for predicting no change", "least_change_taken_as_resolved": "0.45 eV"}}}, "warnings": ["Nothing tests how far the two crystals would react in time, or whether this interface could be grown. Other faces, endings or oxygen contents can give very different values."], "substrate": {"formula": "MgPd", "space_group": "Pm-3m", "lattice_lengths_A": [3.142, 3.142, 3.142], "face": "(100)", "cells_in_the_ending": 1, "outer_planes_before_relaxing": "Pd, Mg at 1.6 Å", "on_the_relaxed_bare_face": "each element's outermost atom lies at a depth of 0.0 Å for Pd and 1.4 Å for Mg", "bare_work_function_eV": 4.57}, "film": {"formula": "FeNi3", "space_group": "Pm-3m", "lattice_lengths_A": [3.505, 3.505, 3.505], "face": "(100)", "cells_in_the_ending": 1, "outer_planes_before_relaxing": "FeNi, Ni₂ at 1.8 Å", "on_the_relaxed_bare_face": "each element's outermost atom lies at a depth of 0.0 Å for Fe and 0.1 Å for Ni", "note": "The lattice lengths are the unstrained crystal's, and the bare levels the strained film's.", "bare_work_function_eV": 4.83}, "fit": "4 cells of FeNi₃(100) on 5 of MgPd(100), with [001] along [012], in 49.4 Å² and 104 atoms; the film is strained by +0.2% and +0.2% in the plane and −0.3% along its normal", "values": {"work_of_separation_J_per_m2": 3.33, "shortest_distance_across_A": 2.39, "contact_potential_eV": 0.26}, "standard_errors": {"work_of_separation_J_per_m2": 0.04, "contact_potential_eV": 0.03}, "definitions": {"work_of_separation_J_per_m2": "The energy to part the interface into two relaxed slabs, with the film still strained.", "shortest_distance_across_A": "The shortest distance between an atom of the substrate and one of the film.", "contact_potential_eV": "The film's work function less the substrate's, on the bare faces that join.", "standard_errors": "Rough allowances for tied endings, a field in a slab, charge in r²SCAN's bands or a semimetal's gap on the k-mesh. They aren't statistical, and leave out the method's own error."}, "search": ["the learned potential PET-MAD, with D3's dispersion, relaxed 32 placings of 4 pairs of endings, and has a work of separation of 3.67 J/m² for this one", "MgPd ends, before relaxing and in one cell of its face, in Pd, Mg at 1.6 Å", "FeNi₃ ends, before relaxing and in one cell of its face, in FeNi, Ni₂ at 1.8 Å", "the potential has no spin, and was given Cr in place of Fe", "in the search, ferromagnetic FeNi₃ kept its bulk's structure throughout"], "other_endings": ["in the same DFT with FeNi₃ ending in Ni₂, FeNi at 1.8 Å, which ranks 0.05 J/m² behind: contact potential +0.21 eV and work of separation 3.25 J/m², with a bare work function of 4.78 eV for FeNi₃ and Ni–Pd nearest across (its joined cell's furthest atom, of Pd, moved 0.48 Å)", "in the same DFT with MgPd ending in Mg, Pd at 1.6 Å and FeNi₃ ending in Ni₂, FeNi at 1.8 Å, which ranks 0.69 J/m² behind: contact potential +1.67 eV and work of separation 2.62 J/m², with a bare work function of 3.11 eV for MgPd, a bare work function of 4.78 eV for FeNi₃ and Ni–Mg nearest across (its joined cell's furthest atom, of Ni, moved 0.21 Å)", "another pair of endings ties with the first, in this ranking or in the potential's alone, so its values could have come first"], "bonding": "shortest distance across 2.39 Å (Fe–Pd, the film's atom first); contacts within 1.17 times their covalent radii and 0.7 Å of both atoms' shortest: Fe–Pd 20.3 per nm² at 2.39–3.02 Å, Ni–Pd 16.2 per nm² at 2.47–3.07 Å", "structure": {"cell_A": [[3.142, 6.284, 0.0], [-6.284, 3.142, 0.0], [0.0, 0.0, 38.4]], "symbols": "Mg Pd Mg Pd Mg Pd Mg Pd Mg Pd Mg Pd Mg Pd Mg Pd Mg Pd Mg Pd Mg Pd Mg Pd Mg Pd Mg Pd Mg Pd Mg Pd Mg Pd Mg Pd Mg Pd Mg Pd Ni Ni Fe Ni Ni Ni Fe Ni Ni Ni Fe Ni Ni Ni Fe Ni Ni Ni Fe Ni Ni Ni Fe Ni Ni Ni Fe Ni Ni Ni Fe Ni Ni Ni Fe Ni Ni Ni Fe Ni Ni Ni Fe Ni Ni Ni Fe Ni Ni Ni Fe Ni Ni Ni Fe Ni Ni Ni Fe Ni Ni Ni Fe Ni", "substrate_atoms": 40, "positions_from_the_learned_potential_A": [[-3.14, 3.14, 6.65], [-1.57, 4.71, 8.11], [-3.14, 3.14, 9.73], [-1.57, 4.71, 11.28], [-3.16, 3.12, 12.84], [-1.61, 4.69, 14.39], [-3.11, 3.06, 15.83], [-1.83, 4.62, 17.57], [-3.14, 6.29, 6.65], [-1.57, 7.86, 8.11], [-3.14, 6.29, 9.73], [-1.57, 7.86, 11.28], [-3.16, 6.24, 12.86], [-1.68, 7.86, 14.38], [-3.23, 6.32, 16.23], [-1.2, 7.62, 17.4], [-0.0, 0.0, 6.65], [-4.71, 4.71, 8.11], [-6.28, 3.14, 9.73], [-4.71, 4.71, 11.28], [-0.0, 0.01, 12.84], [-4.74, 4.69, 14.48], [3.04, 6.12, 16.23], [-4.61, 4.32, 17.5], [-0.0, 3.14, 6.65], [1.57, 4.71, 8.11], [0.0, 3.14, 9.73], [1.57, 4.71, 11.28], [0.03, 3.17, 12.85], [1.62, 4.68, 14.4], [0.12, 3.24, 16.1], [0.77, 5.32, 17.68], [-0.0, 6.29, 6.65], [-1.57, 1.57, 8.11], [0.0, 6.29, 9.73], [-1.57, 1.57, 11.28], [0.0, 6.3, 12.79], [-1.43, 1.61, 14.39], [0.01, 6.34, 15.59], [-1.43, 1.79, 17.44], [-1.93, 4.6, 31.75], [-1.15, 2.24, 31.75], [-2.72, 3.03, 30.0], [-0.36, 3.81, 30.0], [-1.93, 4.6, 28.25], [-1.15, 2.24, 28.25], [-2.72, 3.03, 26.51], [-0.36, 3.81, 26.51], [-1.93, 4.6, 24.76], [-1.15, 2.24, 24.76], [-2.72, 3.03, 23.01], [-0.36, 3.81, 23.01], [-1.93, 4.6, 21.26], [-1.15, 2.24, 21.26], [-2.72, 3.03, 19.52], [-0.36, 3.81, 19.52], [-0.36, 7.74, 31.75], [0.42, 5.38, 31.75], [-1.15, 6.17, 30.0], [1.21, 6.95, 30.0], [-0.36, 7.74, 28.25], [0.42, 5.38, 28.25], [-1.15, 6.17, 26.51], [1.21, 6.95, 26.51], [-0.36, 7.74, 24.76], [0.42, 5.38, 24.76], [-1.15, 6.17, 23.01], [1.21, 6.95, 23.01], [-0.36, 7.74, 21.26], [0.42, 5.38, 21.26], [-1.15, 6.17, 19.52], [1.21, 6.95, 19.52], [1.21, 3.03, 31.75], [-4.29, 3.81, 31.75], [0.42, 1.46, 30.0], [-3.51, 5.38, 30.0], [1.21, 3.03, 28.25], [-4.29, 3.81, 28.25], [0.42, 1.46, 26.51], [-3.51, 5.38, 26.51], [1.21, 3.03, 24.76], [-4.29, 3.81, 24.76], [0.42, 1.46, 23.01], [-3.51, 5.38, 23.01], [1.21, 3.03, 21.26], [-4.29, 3.81, 21.26], [0.42, 1.46, 19.52], [-3.51, 5.38, 19.52], [2.78, 6.17, 31.75], [-2.72, 6.95, 31.75], [1.99, 4.6, 30.0], [-1.93, 8.53, 30.0], [2.78, 6.17, 28.25], [-2.72, 6.95, 28.25], [1.99, 4.6, 26.51], [-1.93, 8.53, 26.51], [2.78, 6.17, 24.76], [-2.72, 6.95, 24.76], [1.99, 4.6, 23.01], [-1.93, 8.53, 23.01], [2.78, 6.17, 21.26], [-2.72, 6.95, 21.26], [1.99, 4.6, 19.52], [-1.93, 8.53, 19.52]], "relaxed_positions_A": [[-3.14, 3.14, 6.65], [-1.57, 4.71, 8.11], [-3.14, 3.14, 9.73], [-1.57, 4.71, 11.28], [-3.15, 3.13, 12.86], [-1.59, 4.7, 14.42], [-3.11, 3.08, 15.88], [-1.78, 4.66, 17.53], [-3.14, 6.29, 6.65], [-1.57, 7.86, 8.11], [-3.14, 6.29, 9.73], [-1.57, 7.86, 11.28], [-3.16, 6.25, 12.88], [-1.68, 7.87, 14.41], [-3.23, 6.33, 16.18], [-1.35, 7.75, 17.43], [-0.0, 0.0, 6.65], [-4.71, 4.71, 8.11], [-6.28, 3.14, 9.73], [-4.71, 4.71, 11.28], [-0.0, 0.01, 12.85], [-4.75, 4.7, 14.49], [3.05, 6.17, 16.19], [-4.59, 4.41, 17.5], [-0.0, 3.14, 6.65], [1.57, 4.71, 8.11], [0.0, 3.14, 9.73], [1.57, 4.71, 11.28], [0.02, 3.16, 12.87], [1.58, 4.71, 14.42], [0.1, 3.21, 16.18], [0.85, 5.32, 17.75], [-0.0, 6.29, 6.65], [-1.57, 1.57, 8.11], [0.0, 6.29, 9.73], [-1.57, 1.57, 11.28], [-0.0, 6.3, 12.83], [-1.47, 1.6, 14.42], [-0.05, 6.36, 15.73], [-1.49, 1.72, 17.49], [-1.91, 4.58, 31.78], [-1.12, 2.23, 31.78], [-2.7, 3.01, 30.03], [-0.34, 3.8, 30.03], [-1.91, 4.58, 28.28], [-1.12, 2.23, 28.28], [-2.7, 3.01, 26.54], [-0.34, 3.8, 26.54], [-1.91, 4.58, 24.79], [-1.12, 2.23, 24.79], [-2.7, 3.02, 23.04], [-0.34, 3.79, 23.05], [-1.9, 4.57, 21.27], [-1.14, 2.25, 21.3], [-2.76, 2.99, 19.39], [-0.33, 3.76, 19.51], [-0.34, 7.73, 31.78], [0.45, 5.37, 31.78], [-1.12, 6.15, 30.03], [1.23, 6.94, 30.03], [-0.34, 7.73, 28.28], [0.45, 5.37, 28.28], [-1.12, 6.15, 26.54], [1.23, 6.94, 26.54], [-0.34, 7.73, 24.79], [0.45, 5.37, 24.79], [-1.11, 6.14, 23.04], [1.22, 6.94, 23.05], [-0.34, 7.74, 21.31], [0.44, 5.34, 21.29], [-1.13, 6.21, 19.51], [1.23, 6.91, 19.69], [1.23, 3.01, 31.78], [-4.27, 3.8, 31.78], [0.45, 1.44, 30.03], [-3.48, 5.37, 30.03], [1.23, 3.01, 28.28], [-4.27, 3.8, 28.28], [0.45, 1.44, 26.54], [-3.48, 5.37, 26.54], [1.23, 3.01, 24.79], [-4.27, 3.8, 24.79], [0.45, 1.45, 23.04], [-3.47, 5.37, 23.05], [1.23, 3.01, 21.28], [-4.25, 3.82, 21.31], [0.35, 1.45, 19.54], [-3.45, 5.36, 19.58], [2.8, 6.15, 31.78], [-2.7, 6.94, 31.78], [2.02, 4.58, 30.03], [-1.91, 8.51, 30.03], [2.8, 6.15, 28.28], [-2.7, 6.94, 28.28], [2.02, 4.58, 26.54], [-1.91, 8.51, 26.54], [2.8, 6.15, 24.79], [-2.7, 6.94, 24.79], [2.01, 4.58, 23.04], [-1.9, 8.51, 23.06], [2.8, 6.15, 21.35], [-2.67, 6.93, 21.33], [2.19, 4.5, 19.54], [-1.93, 8.59, 19.68]], "largest_force_eV_per_A": 0.038}, "run_times": ["structure search with the learned potential PET-MAD and D3 (104 atoms): 93 s on 16 vCPUs (AMD EPYC).", "r²SCAN+rVV10 relaxation of a slab in our DFT code, 7 runs (40 to 104 atoms): 24 to 932 s each on 16 vCPUs (Intel Xeon).", "r²SCAN+rVV10 single point of a slab in our DFT code, 3 runs (104 atoms): 412 to 637 s each on 60 vCPUs (AMD EPYC, Intel Xeon).", "r²SCAN+rVV10 single point of a slab in our DFT code, 4 runs (40 to 64 atoms): 68 to 216 s each on 16 vCPUs (AMD EPYC, Intel Xeon)."]}